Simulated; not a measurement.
{"formula": "Y8Bi3AsTe4", "space_group": "R-3m", "property": "optical response and colour of a metal", "method": {"name": "r²SCAN+rVV10", "program": "dft", "known_error": "In our tests on 21 metals, its reflectance near 633 nm missed the measured one by 4 percentage points in the median, but by 19 to 28 in copper, TiN and AuAl₂, and in an earlier test by 38 in VN."}, "notes": ["The spectrum is that of independent particles, without local fields or spin–orbit coupling. The free electrons' damping isn't calculated, but taken as 0.1 eV. The transitions between bands are smeared by 0.1 eV, and their lifetimes, which would smooth peaks and dips, are left out.", "A reflectance is a flat surface's at normal incidence, and the colour is that of its mirror reflection in daylight. They and ε are means over polarisations. The film is free-standing and has that mean ε, and the sunlight is AM1.5G. The sphere is far smaller than the wavelength, and a value for a range is a mean over photon energy.", "The lowest plasmon is taken as the first energy at which ε₁ rises through zero with an ε₂ under 2, or under 5 if that zero is sharp. The strongest peak of energy loss can lie far higher. Over 8 eV ε₁ often grazes zero, so the plasmon can be many eV wide, and another zero could have counted. Its energy hasn't been tested against measurement."], "values": {"unscreened_plasma_energy_of_free_electrons_eV": 3.64, "least_unscreened_plasma_energy_over_polarisations_eV": 3.59, "polarisation_of_plasmon_and_onset": "none, as they are those of the mean ε", "lowest_plasmon_eV": 15.57, "interband_onset_eV": null, "reflectance_percent": {"450 nm": 32, "550 nm": 31, "633 nm": 27, "650 nm": 26}, "permittivity_at_633_nm": {"ε1": 7.4, "ε2": 5.3}, "interband_ε2": {"0.5 eV": 12, "0.75 eV": 7.6, "1 eV": 3.8, "1.25 eV": 2.7, "1.5 eV": 3.6, "2 eV": 5.5, "3 eV": 8.8, "5 eV": 10}, "colour_CIELAB": {"L*": 62, "a*": -3, "b*": -3, "C*": 4}, "sunlight_absorbed_by_an_opaque_piece_percent": 61, "daylight_through_a_10_nm_film_percent": 49, "width_of_hyperbolic_range_eV": 0.0, "absorption_of_a_small_sphere_in_water_um2_per_um3": {"400 to 700 nm": 11, "700 to 1350 nm": 15}, "mean_interband_ε2_from_800_to_2500_nm": 5.2}, "structure": {"cell": {"a": 8.723, "c": 21.299}, "sites": [["Y", "6c", 0, 0, 0.2492], ["Y", "18h", 0.1583, 0.8417, 0.5785], ["Bi", "9d", 0.5, 0, 0.5], ["As", "3b", 0, 0, 0.5], ["Te", "3a", 0, 0, 0], ["Te", "9e", 0.5, 0, 0]], "relaxed_in": "r²SCAN+rVV10", "starting_structure": "a calculated one from the Alexandria database"}, "ground_state": {"method": "r²SCAN+rVV10", "program": "dft", "energy_above_hull_meV_per_atom": 23, "magnetic_order": "none"}, "notes_on_the_results": {"notes": ["The free electrons' plasma energy is 3.64 eV (3.6 across c and 3.7 along c). The mean ε₁ first rises through zero at 1.29 eV, but with an ε₂ of 3.3 that is too damped to count as a plasmon. With such a loss a zero counts only if its width is under a fifth of its energy, and this one's width is 0.29 eV, which depends on the assumed damping. The lowest zero that is sharp, or has little loss, is the plasmon at 15.57 eV. By axis, the lowest plasmons are: none under 8 eV (a zero at 1.27 eV is too damped) across c and 1.32 eV along c.", "Up to 8 eV, the mean ε₂ of the transitions between bands has a local peak of 10 at 4.0 eV. It is already over 1 at 0.3 eV, the lowest energy that is looked at, so no onset is given. A clear window, in which it stays under 1 just above the plasmon, is looked for only where the plasmon lies under 5 eV.", "Between 0.5 and 5 eV, a small sphere of it in water absorbs with its most prominent peak at 1.17 eV, where its cross-section for each volume is 34 μm² per μm³ and ε is −3.7 + 3.2i for the polarisation that absorbs most. By 5 eV that cross-section has risen further, to 43. The sphere's plasmon needs ε₁ near −3.5 and a small ε₂.", "From 5.28 eV to 5.99 eV, ε₁ is negative for one polarisation and positive for another, and that is the widest of several such stretches. But to count as hyperbolic it has to be larger in size than ε₂ in both, and no such range is 0.05 eV wide. Within that stretch it comes nearest at 5.82 eV, where ε is −0.88 + 7.7i across c and 0.90 + 8.0i along c."]}, "run_times": {"this_property": ["r²SCAN+rVV10 single point with independent-particle optics (16 atoms, 5×5×5 k-mesh, 274 bands, k·p interpolation between the k-points): 59 s on 16 vCPUs (Intel Xeon)."]}}